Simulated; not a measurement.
{"material": "PdTe₂ on AlGaN₂(10-10)", "family": "contacts to nitride semiconductors", "design": {"semiconductor": "AlGaN2", "face": "(10-10)", "contact": "PdTe2"}, "name": "PdTe₂ on AlGaN₂(10-10)", "semiconductor": "AlGaN2", "semiconductor_face": "(10-10)", "contact": "PdTe2", "contact_structure": "relaxed from COD 2004955", "contact_space_group": "P-3m1", "spin": "none, so any magnetic order is left out", "terminating_element": null, "segregated_element": null, "method": "Periodic cells of alternating semiconductor and contact, each with two interfaces and its own orientation of the contact, which takes the strain. The learned potential PET-MAD chose each cell's endings and arrangement. Our DFT code then relaxed all but the semiconductor's middle in r²SCAN (with that build's own PAW datasets, at 510 eV). That build's own runs of the bulk crystals set its energies and levels against tables of the crystals' lattices, energies of formation and HSE06 band edges. Those tables and the comparison with measurements were made beforehand, with older builds of our DFT code. A barrier joins r²SCAN's Fermi level to the bulk's HSE06 band edges through the electrostatic potential in that middle, with spin–orbit coupling in the valence edge. It is the named face's, and the interface energy is the mean of that face's and the opposite one's. The interface energy is against the bulk semiconductor and the strained contact, whose strain energy is the learned potential's, at the chemical potentials given, which are in the middle of any range that is left free, and against the pure element for any added atoms. That with no reservoir has each cell at the potentials that favour it least, of those that the two crystals allow with the difference between the two mixed elements held as given. A relaxation has settled once its forces are under 0.12 eV/Å and the next step promises under 0.03 eV, or once they are under 0.35 eV/Å and two steps have gained under 0.03 eV.", "check_against_measurements": {"summary": "This method failed its comparison with measurements on such contacts. Against published electron barriers of 13 contacts on GaN and AlN, it was 1.16 eV off (root mean square), though studies of n-type and p-type layers differ by more than that among themselves. Within one study, the difference between two contacts was 1.00 eV off, which is worse than the 0.42 eV of predicting none. AlGaN₂, BN, most compounds and interface energies are unchecked. That comparison came before the search was made to favour stoichiometric faces, and a rerun of most of its cases was still worse than predicting none. The calculated gaps of GaN and AlN are 3.15 and 5.61 eV, against a measured 3.43 (Liu et al., MRS Proceedings) and 6.02 (Physical Review B 82, 075208, 2010). So these values are this method's, and aren't known to be a real contact's.", "properties": {}}, "notes": ["this face is nonpolar, but the ordered crystal's two sides differ, so the barrier is one side's, and is rough, as the potential's slope in the semiconductor's middle is followed in a straight line to the face", "every interface is clean and at 0 K; the search lets the outer 3 to 4 Å of each crystal mix, which for a reactive metal can take up most or all of the contact, as that may be only 11 Å thick", "the search is short and can miss the lowest arrangement, and the barriers have no image lowering or band bending", "the k-mesh is shifted to leave out the zone's centre, so states at a band's very edge aren't sampled; a negative barrier means that the Fermi level lies in the band, and its size is rough", "VASP supplied the band edges' small steps from the k-mesh to the true extrema, and the spin–orbit shift", "the two mixed elements' chemical potentials differ as the energies of formation of AlN and GaN do, or as nearly as the contact allows", "in choosing the cells, any more or less N than a stoichiometric face has was priced at whichever end of the semiconductor's range of chemical potentials favours it least", "AlGaN₂ is an ordered crystal, which stands for the alloy with equal parts"], "electron_barrier_eV": 2.07, "hole_barrier_eV": 2.11, "hse06_band_gap_eV": 4.18, "interface_energy_J_per_m2": 1.73, "interface_energy_with_no_reservoir_J_per_m2": 1.91, "values_are": "means over the cells", "cells_without_a_result": 0, "barrier_standard_error_eV": 0.19, "barrier_standard_error_is": "from the 0.27 eV by which such a contact's cells usually scatter", "chemical_potentials_against_the_elements_eV": {"Al": -2.6, "Ga": -0.65, "N": -0.65, "Pd": -0.51, "Te": -0.25}, "cells": [{"contact_face": "(10-10)", "contact_strains_percent": [3.0, -2.6], "area_angstrom2": 64.1, "formula": "Al36Ga37N72Pd13Te24", "electron_barrier_eV": 2.16, "hole_barrier_eV": 2.02, "interface_energy_J_per_m2": 1.71, "rough_electron_barrier_at_the_opposite_face_eV": 1.5, "k_mesh": [6, 2, 1], "largest_force_eV_per_angstrom": 0.114, "relaxation_settled": true, "thickest_mixed_layer_angstrom": 0.0, "contact_atoms": 37, "contact_atoms_over_3.6_angstrom_from_the_semiconductors": 25, "structure_from_the_learned_potential": {"lattice_angstrom": [[0.0, 5.098, 0.0], [-12.582, 0.0, 0.0], [-4.368, -1.815, 40.06]], "species": ["Te", "Te", "Te", "Te", "Te", "Te", "Pd", "N", "N", "N", "Al", "N", "Al", "Al", "Al", "Ga", "Ga", "N", "N", "Ga", "Ga", "N", "N", "N", "N", "Al", "Al", "N", "N", "Al", "Al", "N", "N", "N", "Ga", "N", "Ga", "Ga", "Ga", "Al", "N", "Al", "N", "Al", "N", "Al", "N", "Ga", "N", "Ga", "N", "Ga", "N", "Ga", "N", "Al", "N", "Al", "N", "Al", "N", "Al", "N", "Ga", "N", "Ga", "N", "Ga", "N", "Ga", "N", "Al", "N", "Al", "N", "Al", "N", "Al", "N", "Ga", "N", "Ga", "N", "Ga", "N", "Ga", "N", "Al", "N", "Al", "N", "Al", "N", "Al", "N", "Ga", "N", "Ga", "N", "Ga", "N", "Ga", "N", "Al", "N", "Al", "N", "Al", "N", "Al", "N", "Ga", "N", "Ga", "N", "Ga", "N", "Ga", "N", "Al", "Al", "Al", "Al", "N", "N", "N", "N", "N", "N", "Ga", "N", "Ga", "N", "Ga", "Ga", "Al", "N", "Al", "N", "N", "Al", "Al", "N", "N", "N", "Ga", "Ga", "N", "N", "Ga", "Ga", "Pd", "Ga", "Pd", "Pd", "Te", "Te", "Te", "Te", "Te", "Te", "Pd", "Pd", "Pd", "Te", "Te", "Te", "Te", "Te", "Te", "Pd", "Pd", "Pd", "Te", "Te", "Te", "Te", "Te", "Te", "Pd", "Pd", "Pd"], "cartesian_positions_angstrom": [[-4.261, 4.525, -15.13], [-8.373, 4.543, -15.133], [-12.602, 4.92, -14.734], [-6.294, 1.907, -13.346], [-9.874, 1.92, -13.261], [-2.698, 1.91, -13.276], [-12.58, 1.835, -13.046], [-3.106, 3.211, -11.418], [-9.477, 3.211, -11.416], [-6.292, 3.222, -11.432], [-6.291, 5.116, -11.356], [-12.581, 3.234, -11.363], [-3.105, 5.1, -11.296], [-9.477, 5.101, -11.292], [-12.582, 5.094, -11.248], [-4.704, 2.553, -10.516], [-7.876, 2.553, -10.512], [-4.706, 0.573, -10.474], [-7.876, 0.573, -10.472], [-11.044, 2.565, -10.423], [-1.54, 2.565, -10.427], [-11.016, 0.583, -10.378], [-1.568, 0.584, -10.38], [-4.715, 3.202, -8.684], [-7.868, 3.202, -8.682], [-4.716, 5.095, -8.623], [-7.864, 5.095, -8.621], [-1.576, 3.209, -8.611], [-11.007, 3.209, -8.609], [-11.009, 5.096, -8.563], [-1.573, 5.096, -8.565], [-6.291, 0.578, -7.741], [-9.423, 0.58, -7.714], [-3.159, 0.579, -7.714], [-6.29, 2.545, -7.746], [-12.582, 0.583, -7.691], [-9.425, 2.542, -7.719], [-3.157, 2.542, -7.72], [-0.001, 2.543, -7.697], [-6.29, 0.008, -5.901], [-6.291, 3.208, -5.929], [-3.148, 0.007, -5.888], [-3.149, 3.211, -5.912], [-12.581, 0.006, -5.876], [-12.582, 3.214, -5.896], [-9.432, 0.007, -5.888], [-9.433, 3.211, -5.911], [-7.864, 2.55, -4.994], [-7.864, 0.584, -4.994], [-4.718, 2.55, -4.994], [-4.718, 0.584, -4.994], [-1.573, 2.55, -4.994], [-1.573, 0.584, -4.994], [-11.009, 2.55, -4.994], [-11.009, 0.584, -4.994], [-4.718, 0.012, -3.178], [-4.718, 3.217, -3.178], [-1.573, 0.012, -3.178], [-1.573, 3.217, -3.178], [-11.009, 0.012, -3.178], [-11.009, 3.217, -3.178], [-7.864, 0.012, -3.178], [-7.864, 3.217, -3.178], [-6.291, 2.55, -2.27], [-6.291, 0.584, -2.27], [-3.145, 2.55, -2.27], [-3.145, 0.584, -2.27], [-12.582, 2.55, -2.27], [-12.582, 0.584, -2.27], [-9.436, 2.55, -2.27], [-9.436, 0.584, -2.27], [-3.145, 0.012, -0.454], [-3.145, 3.217, -0.454], [-12.582, 0.012, -0.454], [-12.582, 3.217, -0.454], [-9.436, 0.012, -0.454], [-9.436, 3.217, -0.454], [-6.291, 0.012, -0.454], [-6.291, 3.217, -0.454], [-4.718, 2.55, 0.454], [-4.718, 0.584, 0.454], [-1.573, 2.55, 0.454], [-1.573, 0.584, 0.454], [-11.009, 2.55, 0.454], [-11.009, 0.584, 0.454], [-7.864, 2.55, 0.454], [-7.864, 0.584, 0.454], [-1.573, 0.012, 2.27], [-1.573, 3.217, 2.27], [-11.009, 0.012, 2.27], [-11.009, 3.217, 2.27], [-7.864, 0.012, 2.27], [-7.864, 3.217, 2.27], [-4.718, 0.012, 2.27], [-4.718, 3.217, 2.27], [-3.145, 2.55, 3.178], [-3.145, 0.584, 3.178], [-12.582, 2.55, 3.178], [-12.582, 0.584, 3.178], [-9.436, 2.55, 3.178], [-9.436, 0.584, 3.178], [-6.291, 2.55, 3.178], [-6.291, 0.584, 3.178], [-12.582, 0.012, 4.994], [-12.582, 3.217, 4.994], [-9.436, 0.012, 4.994], [-9.436, 3.217, 4.994], [-6.291, 0.012, 4.994], [-6.291, 3.217, 4.994], [-3.145, 0.012, 4.994], [-3.145, 3.217, 4.994], [-1.574, 2.553, 5.899], [-1.574, 0.589, 5.898], [-11.01, 2.552, 5.894], [-11.008, 0.59, 5.895], [-7.859, 2.55, 5.894], [-7.863, 0.588, 5.902], [-4.719, 2.55, 5.899], [-4.719, 0.586, 5.906], [-11.003, 5.115, 7.703], [-1.587, 5.118, 7.71], [-7.849, 5.111, 7.718], [-4.72, 5.111, 7.728], [-7.851, 3.216, 7.714], [-4.721, 3.216, 7.718], [-11.011, 3.22, 7.722], [-1.574, 3.222, 7.726], [-12.581, 0.596, 8.593], [-9.435, 0.59, 8.611], [-9.423, 2.546, 8.586], [-3.147, 0.589, 8.632], [-0.004, 2.556, 8.611], [-6.29, 0.581, 8.643], [-6.284, 2.537, 8.621], [-3.154, 2.546, 8.616], [-0.033, 5.135, 10.391], [-9.413, 3.23, 10.41], [-9.402, 5.122, 10.431], [-6.284, 3.215, 10.45], [-3.161, 3.234, 10.434], [-3.156, 5.129, 10.483], [-6.286, 5.122, 10.504], [-12.578, 3.247, 10.486], [-1.558, 0.645, 11.257], [-11.02, 0.631, 11.232], [-10.975, 2.564, 11.257], [-1.6, 2.55, 11.31], [-7.883, 0.617, 11.324], [-4.709, 0.617, 11.345], [-7.85, 2.518, 11.325], [-4.714, 2.524, 11.351], [-7.798, 4.335, 13.093], [-11.391, 0.286, 13.09], [-4.827, 4.346, 13.138], [-1.171, 0.609, 13.419], [-10.211, 3.128, 13.858], [-2.375, 3.27, 13.846], [-6.325, 2.829, 14.551], [-4.38, 0.528, 15.844], [-8.541, 0.578, 15.829], [-0.279, 0.621, 15.871], [-6.477, 4.249, 16.866], [-2.306, 4.279, 16.89], [-10.683, 4.277, 16.769], [-8.634, 2.846, 17.811], [-4.361, 2.904, 17.944], [-0.189, 2.941, 17.862], [-6.505, 0.438, 19.352], [-2.297, 0.511, 19.408], [-10.678, 0.46, 19.342], [-4.388, 4.198, 20.446], [-0.198, 4.192, 20.392], [-8.595, 4.177, 20.386], [-6.509, 2.827, 21.449], [-2.283, 2.779, 21.427], [-10.683, 2.783, 21.364], [-4.392, 0.291, 22.949], [-0.197, 0.412, 22.974], [-8.591, 0.435, 22.984], [-2.26, 4.114, 24.007], [-10.68, 4.106, 23.951], [-6.53, 4.102, 23.998]]}, "structure_relaxed_in_r2scan": {"lattice_angstrom": [[0.0, 5.098, 0.0], [-12.582, 0.0, 0.0], [-4.34, -1.826, 40.02]], "species": ["Te", "Te", "Te", "Te", "Te", "Te", "Pd", "N", "N", "N", "Al", "N", "Al", "Al", "Al", "Ga", "Ga", "N", "N", "Ga", "Ga", "N", "N", "N", "N", "Al", "Al", "N", "N", "Al", "Al", "N", "N", "N", "Ga", "N", "Ga", "Ga", "Ga", "Al", "N", "Al", "N", "Al", "N", "Al", "N", "Ga", "N", "Ga", "N", "Ga", "N", "Ga", "N", "Al", "N", "Al", "N", "Al", "N", "Al", "N", "Ga", "N", "Ga", "N", "Ga", "N", "Ga", "N", "Al", "N", "Al", "N", "Al", "N", "Al", "N", "Ga", "N", "Ga", "N", "Ga", "N", "Ga", "N", "Al", "N", "Al", "N", "Al", "N", "Al", "N", "Ga", "N", "Ga", "N", "Ga", "N", "Ga", "N", "Al", "N", "Al", "N", "Al", "N", "Al", "N", "Ga", "N", "Ga", "N", "Ga", "N", "Ga", "N", "Al", "Al", "Al", "Al", "N", "N", "N", "N", "N", "N", "Ga", "N", "Ga", "N", "Ga", "Ga", "Al", "N", "Al", "N", "N", "Al", "Al", "N", "N", "N", "Ga", "Ga", "N", "N", "Ga", "Ga", "Pd", "Ga", "Pd", "Pd", "Te", "Te", "Te", "Te", "Te", "Te", "Pd", "Pd", "Pd", "Te", "Te", "Te", "Te", "Te", "Te", "Pd", "Pd", "Pd", "Te", "Te", "Te", "Te", "Te", "Te", "Pd", "Pd", "Pd"], "cartesian_positions_angstrom": [[-4.316, 4.54, -15.121], [-8.375, 4.583, -15.12], [-12.615, 4.924, -14.722], [-6.303, 1.888, -13.368], [-9.874, 1.92, -13.27], [-2.677, 1.903, -13.307], [-12.569, 1.853, -13.041], [-3.1, 3.225, -11.406], [-9.482, 3.223, -11.403], [-6.29, 3.224, -11.433], [-6.29, 5.109, -11.368], [-12.578, 3.251, -11.345], [-3.098, 5.105, -11.306], [-9.48, 5.107, -11.298], [-12.58, 5.115, -11.266], [-4.701, 2.562, -10.526], [-7.874, 2.56, -10.52], [-4.705, 0.581, -10.474], [-7.874, 0.58, -10.468], [-11.042, 2.576, -10.42], [-1.542, 2.578, -10.43], [-11.014, 0.593, -10.366], [-1.565, 0.594, -10.372], [-4.715, 3.206, -8.681], [-7.867, 3.206, -8.679], [-4.715, 5.102, -8.636], [-7.865, 5.102, -8.631], [-1.574, 3.213, -8.602], [-11.006, 3.213, -8.597], [-11.01, 5.102, -8.567], [-1.572, 5.103, -8.572], [-6.289, 0.58, -7.739], [-9.421, 0.582, -7.709], [-3.159, 0.583, -7.711], [-6.289, 2.548, -7.752], [-12.582, 0.586, -7.685], [-9.423, 2.544, -7.72], [-3.157, 2.546, -7.724], [-0.001, 2.545, -7.697], [-6.29, 0.01, -5.907], [-6.291, 3.208, -5.929], [-3.149, 0.008, -5.893], [-3.149, 3.211, -5.91], [-12.582, 0.007, -5.879], [-12.582, 3.214, -5.892], [-9.432, 0.008, -5.891], [-9.432, 3.211, -5.908], [-7.864, 2.55, -4.994], [-7.864, 0.584, -4.994], [-4.718, 2.55, -4.994], [-4.718, 0.584, -4.994], [-1.573, 2.55, -4.994], [-1.573, 0.584, -4.994], [-11.009, 2.55, -4.994], [-11.009, 0.584, -4.994], [-4.718, 0.012, -3.178], [-4.718, 3.217, -3.178], [-1.573, 0.012, -3.178], [-1.573, 3.217, -3.178], [-11.009, 0.012, -3.178], [-11.009, 3.217, -3.178], [-7.864, 0.012, -3.178], [-7.864, 3.217, -3.178], [-6.291, 2.55, -2.27], [-6.291, 0.584, -2.27], [-3.145, 2.55, -2.27], [-3.145, 0.584, -2.27], [-12.582, 2.55, -2.27], [-12.582, 0.584, -2.27], [-9.436, 2.55, -2.27], [-9.436, 0.584, -2.27], [-3.145, 0.012, -0.454], [-3.145, 3.217, -0.454], [-12.582, 0.012, -0.454], [-12.582, 3.217, -0.454], [-9.436, 0.012, -0.454], [-9.436, 3.217, -0.454], [-6.291, 0.012, -0.454], [-6.291, 3.217, -0.454], [-4.718, 2.55, 0.454], [-4.718, 0.584, 0.454], [-1.573, 2.55, 0.454], [-1.573, 0.584, 0.454], [-11.009, 2.55, 0.454], [-11.009, 0.584, 0.454], [-7.864, 2.55, 0.454], [-7.864, 0.584, 0.454], [-1.573, 0.012, 2.27], [-1.573, 3.217, 2.27], [-11.009, 0.012, 2.27], [-11.009, 3.217, 2.27], [-7.864, 0.012, 2.27], [-7.864, 3.217, 2.27], [-4.718, 0.012, 2.27], [-4.718, 3.217, 2.27], [-3.145, 2.55, 3.178], [-3.145, 0.584, 3.178], [-12.582, 2.55, 3.178], [-12.582, 0.584, 3.178], [-9.436, 2.55, 3.178], [-9.436, 0.584, 3.178], [-6.291, 2.55, 3.178], [-6.291, 0.584, 3.178], [-12.582, 0.012, 4.994], [-12.582, 3.217, 4.994], [-9.436, 0.012, 4.994], [-9.436, 3.217, 4.994], [-6.291, 0.012, 4.994], [-6.291, 3.217, 4.994], [-3.145, 0.012, 4.994], [-3.145, 3.217, 4.994], [-1.574, 2.552, 5.904], [-1.574, 0.589, 5.896], [-11.011, 2.55, 5.898], [-11.008, 0.589, 5.892], [-7.859, 2.548, 5.896], [-7.863, 0.587, 5.899], [-4.719, 2.549, 5.904], [-4.719, 0.586, 5.903], [-11.003, 5.112, 7.702], [-1.59, 5.116, 7.711], [-7.851, 5.111, 7.718], [-4.721, 5.112, 7.729], [-7.852, 3.216, 7.71], [-4.719, 3.216, 7.719], [-11.014, 3.217, 7.722], [-1.573, 3.22, 7.728], [-12.581, 0.596, 8.583], [-9.436, 0.589, 8.604], [-9.423, 2.544, 8.59], [-3.148, 0.59, 8.627], [-0.005, 2.552, 8.625], [-6.291, 0.583, 8.637], [-6.285, 2.539, 8.627], [-3.154, 2.546, 8.628], [-0.038, 5.132, 10.382], [-9.415, 3.231, 10.403], [-9.403, 5.121, 10.431], [-6.285, 3.221, 10.448], [-3.156, 3.237, 10.44], [-3.161, 5.131, 10.484], [-6.286, 5.13, 10.501], [-12.58, 3.245, 10.494], [-1.559, 0.648, 11.233], [-11.022, 0.626, 11.225], [-10.968, 2.558, 11.27], [-1.601, 2.544, 11.33], [-7.882, 0.627, 11.318], [-4.713, 0.623, 11.345], [-7.854, 2.532, 11.34], [-4.716, 2.533, 11.368], [-7.793, 4.362, 13.105], [-11.472, 0.221, 13.049], [-4.854, 4.358, 13.154], [-1.22, 0.581, 13.423], [-10.205, 3.153, 13.829], [-2.474, 3.205, 13.88], [-6.348, 2.849, 14.564], [-4.384, 0.561, 15.846], [-8.524, 0.58, 15.855], [-0.29, 0.588, 15.854], [-6.467, 4.262, 16.87], [-2.305, 4.27, 16.87], [-10.67, 4.297, 16.793], [-8.628, 2.85, 17.803], [-4.364, 2.908, 17.952], [-0.171, 2.938, 17.846], [-6.486, 0.414, 19.349], [-2.294, 0.506, 19.402], [-10.686, 0.459, 19.365], [-4.376, 4.181, 20.446], [-0.2, 4.176, 20.376], [-8.585, 4.173, 20.375], [-6.507, 2.847, 21.451], [-2.274, 2.754, 21.416], [-10.678, 2.797, 21.361], [-4.39, 0.31, 22.919], [-0.2, 0.415, 22.907], [-8.576, 0.456, 22.942], [-2.249, 4.142, 24.011], [-10.679, 4.133, 23.898], [-6.533, 4.109, 24.012]]}}, {"contact_face": "(10-10)", "contact_strains_percent": [3.0, -2.6], "area_angstrom2": 64.1, "formula": "Al36Ga37N72Pd14Te24", "electron_barrier_eV": 1.98, "hole_barrier_eV": 2.21, "interface_energy_J_per_m2": 1.76, "rough_electron_barrier_at_the_opposite_face_eV": 2.11, "k_mesh": [6, 2, 1], "largest_force_eV_per_angstrom": 0.077, "relaxation_settled": true, "thickest_mixed_layer_angstrom": 0.1, "contact_atoms": 38, "contact_atoms_over_3.6_angstrom_from_the_semiconductors": 26, "structure_from_the_learned_potential": {"lattice_angstrom": [[0.0, 5.098, 0.0], [-12.582, 0.0, 0.0], [6.145, 1.416, 40.204]], "species": ["Te", "Te", "Te", "Te", "Te", "Te", "Pd", "Ga", "Pd", "Pd", "N", "N", "N", "N", "Al", "Al", "Al", "Al", "Ga", "Ga", "Ga", "N", "N", "N", "Ga", "N", "N", "N", "N", "Al", "Al", "Al", "N", "Al", "N", "N", "N", "Ga", "N", "Ga", "Ga", "Ga", "Al", "N", "Al", "N", "Al", "N", "Al", "N", "Ga", "N", "Ga", "N", "Ga", "N", "Ga", "N", "Al", "N", "Al", "N", "Al", "N", "Al", "N", "Ga", "N", "Ga", "N", "Ga", "N", "Ga", "N", "Al", "N", "Al", "N", "Al", "N", "Al", "N", "Ga", "N", "Ga", "N", "Ga", "N", "Ga", "N", "Al", "N", "Al", "N", "Al", "N", "Al", "N", "Ga", "N", "Ga", "N", "Ga", "N", "Ga", "N", "Al", "N", "Al", "N", "Al", "N", "Al", "N", "Ga", "N", "Ga", "N", "Ga", "N", "Ga", "N", "Al", "Al", "Al", "Al", "N", "N", "N", "N", "N", "N", "N", "Ga", "Ga", "Ga", "N", "Ga", "Al", "Al", "N", "N", "Al", "N", "Al", "N", "N", "N", "N", "Ga", "Ga", "N", "Ga", "Ga", "Pd", "Pd", "Te", "Te", "Te", "Te", "Te", "Te", "Pd", "Pd", "Pd", "Te", "Te", "Te", "Te", "Te", "Te", "Pd", "Pd", "Pd", "Te", "Te", "Te", "Te", "Te", "Te", "Pd", "Pd", "Pd"], "cartesian_positions_angstrom": [[-7.648, 3.211, -15.909], [-11.911, 3.101, -15.875], [-3.534, 3.074, -15.868], [-1.539, 0.214, -14.529], [-5.52, 0.712, -13.812], [-10.244, 0.571, -13.8], [-6.692, 3.19, -13.466], [-9.062, 2.873, -13.171], [-3.02, 1.753, -13.121], [-0.082, 1.757, -13.098], [-3.154, 3.215, -11.449], [-12.56, 3.221, -11.431], [-9.422, 3.226, -11.314], [-6.304, 3.237, -11.337], [-3.148, 5.072, -11.289], [-0.006, 5.076, -11.274], [-6.261, 5.081, -11.26], [-9.473, 5.086, -11.196], [-1.576, 2.567, -10.534], [-4.697, 2.557, -10.522], [-11.048, 2.555, -10.473], [-7.866, 0.602, -10.46], [-1.576, 0.579, -10.424], [-4.706, 0.592, -10.406], [-7.828, 2.558, -10.425], [-11.027, 0.592, -10.378], [-1.573, 3.201, -8.664], [-4.717, 3.205, -8.659], [-11.01, 3.207, -8.638], [-1.576, 5.093, -8.601], [-4.71, 5.096, -8.596], [-7.858, 5.104, -8.594], [-7.864, 3.214, -8.618], [-11.021, 5.097, -8.567], [-6.29, 0.584, -7.716], [-9.433, 0.583, -7.712], [-3.143, 0.58, -7.709], [-3.143, 2.546, -7.739], [-0.01, 0.581, -7.702], [-0.013, 2.546, -7.729], [-6.274, 2.55, -7.721], [-9.443, 2.548, -7.715], [-6.289, 0.009, -5.892], [-6.29, 3.212, -5.907], [-3.144, 0.006, -5.893], [-3.145, 3.208, -5.914], [-12.585, 0.006, -5.887], [-12.582, 3.21, -5.91], [-9.434, 0.008, -5.888], [-9.437, 3.212, -5.904], [-7.864, 2.55, -4.994], [-7.864, 0.584, -4.994], [-4.718, 2.55, -4.994], [-4.718, 0.584, -4.994], [-1.573, 2.55, -4.994], [-1.573, 0.584, -4.994], [-11.009, 2.55, -4.994], [-11.009, 0.584, -4.994], [-4.718, 0.012, -3.178], [-4.718, 3.217, -3.178], [-1.573, 0.012, -3.178], [-1.573, 3.217, -3.178], [-11.009, 0.012, -3.178], [-11.009, 3.217, -3.178], [-7.864, 0.012, -3.178], [-7.864, 3.217, -3.178], [-6.291, 2.55, -2.27], [-6.291, 0.584, -2.27], [-3.145, 2.55, -2.27], [-3.145, 0.584, -2.27], [-12.582, 2.55, -2.27], [-12.582, 0.584, -2.27], [-9.436, 2.55, -2.27], [-9.436, 0.584, -2.27], [-3.145, 0.012, -0.454], [-3.145, 3.217, -0.454], [-12.582, 0.012, -0.454], [-12.582, 3.217, -0.454], [-9.436, 0.012, -0.454], [-9.436, 3.217, -0.454], [-6.291, 0.012, -0.454], [-6.291, 3.217, -0.454], [-4.718, 2.55, 0.454], [-4.718, 0.584, 0.454], [-1.573, 2.55, 0.454], [-1.573, 0.584, 0.454], [-11.009, 2.55, 0.454], [-11.009, 0.584, 0.454], [-7.864, 2.55, 0.454], [-7.864, 0.584, 0.454], [-1.573, 0.012, 2.27], [-1.573, 3.217, 2.27], [-11.009, 0.012, 2.27], [-11.009, 3.217, 2.27], [-7.864, 0.012, 2.27], [-7.864, 3.217, 2.27], [-4.718, 0.012, 2.27], [-4.718, 3.217, 2.27], [-3.145, 2.55, 3.178], [-3.145, 0.584, 3.178], [-12.582, 2.55, 3.178], [-12.582, 0.584, 3.178], [-9.436, 2.55, 3.178], [-9.436, 0.584, 3.178], [-6.291, 2.55, 3.178], [-6.291, 0.584, 3.178], [-12.582, 0.012, 4.994], [-12.582, 3.217, 4.994], [-9.436, 0.012, 4.994], [-9.436, 3.217, 4.994], [-6.291, 0.012, 4.994], [-6.291, 3.217, 4.994], [-3.145, 0.012, 4.994], [-3.145, 3.217, 4.994], [-1.572, 2.55, 5.889], [-1.574, 0.588, 5.9], [-11.008, 2.552, 5.894], [-11.013, 0.59, 5.889], [-7.861, 2.554, 5.904], [-7.855, 0.589, 5.901], [-4.722, 2.551, 5.9], [-4.721, 0.586, 5.912], [-11.017, 5.118, 7.694], [-7.845, 5.117, 7.71], [-1.57, 5.109, 7.708], [-4.726, 5.106, 7.726], [-1.577, 3.216, 7.71], [-11.007, 3.223, 7.718], [-4.731, 3.212, 7.731], [-7.85, 3.221, 7.738], [-9.432, 0.602, 8.55], [-0.002, 0.593, 8.614], [-3.15, 0.58, 8.619], [-3.147, 2.538, 8.593], [-0.001, 2.55, 8.599], [-9.434, 2.556, 8.617], [-6.284, 0.583, 8.677], [-6.291, 2.548, 8.654], [-9.437, 5.145, 10.341], [-3.109, 5.105, 10.421], [-3.15, 3.201, 10.42], [-0.019, 3.245, 10.422], [-12.578, 5.14, 10.455], [-9.436, 3.262, 10.455], [-6.331, 5.117, 10.516], [-6.282, 3.218, 10.515], [-10.977, 0.696, 11.194], [-7.931, 0.671, 11.267], [-1.573, 0.616, 11.302], [-11.026, 2.584, 11.302], [-1.572, 2.526, 11.308], [-4.695, 0.584, 11.369], [-4.695, 2.54, 11.376], [-7.888, 2.564, 11.386], [-9.6, 0.366, 12.927], [-1.633, 4.367, 13.095], [-4.282, 4.48, 13.242], [-11.63, 3.994, 13.626], [-7.66, 3.982, 13.76], [-1.654, 2.204, 14.725], [-5.711, 1.681, 15.279], [-9.84, 1.51, 15.34], [-7.818, 2.998, 16.292], [-11.984, 2.996, 16.145], [-3.685, 3.138, 16.168], [-5.698, 4.467, 17.299], [-9.94, 4.405, 17.31], [-1.541, 4.358, 17.242], [-7.833, 1.773, 18.732], [-12.044, 1.747, 18.65], [-3.656, 1.651, 18.747], [-9.957, 3.051, 19.815], [-1.563, 3.139, 19.715], [-5.718, 3.072, 19.804], [-7.84, 4.324, 20.925], [-12.016, 4.461, 20.823], [-3.66, 4.531, 20.803], [-10.0, 1.665, 22.34], [-1.581, 1.905, 22.172], [-5.678, 1.714, 22.363], [-12.052, 3.164, 23.268], [-3.641, 3.17, 23.358], [-7.864, 3.066, 23.358]]}, "structure_relaxed_in_r2scan": {"lattice_angstrom": [[0.0, 5.098, 0.0], [-12.582, 0.0, 0.0], [6.177, 1.396, 40.185]], "species": ["Te", "Te", "Te", "Te", "Te", "Te", "Pd", "Ga", "Pd", "Pd", "N", "N", "N", "N", "Al", "Al", "Al", "Al", "Ga", "Ga", "Ga", "N", "N", "N", "Ga", "N", "N", "N", "N", "Al", "Al", "Al", "N", "Al", "N", "N", "N", "Ga", "N", "Ga", "Ga", "Ga", "Al", "N", "Al", "N", "Al", "N", "Al", "N", "Ga", "N", "Ga", "N", "Ga", "N", "Ga", "N", "Al", "N", "Al", "N", "Al", "N", "Al", "N", "Ga", "N", "Ga", "N", "Ga", "N", "Ga", "N", "Al", "N", "Al", "N", "Al", "N", "Al", "N", "Ga", "N", "Ga", "N", "Ga", "N", "Ga", "N", "Al", "N", "Al", "N", "Al", "N", "Al", "N", "Ga", "N", "Ga", "N", "Ga", "N", "Ga", "N", "Al", "N", "Al", "N", "Al", "N", "Al", "N", "Ga", "N", "Ga", "N", "Ga", "N", "Ga", "N", "Al", "Al", "Al", "Al", "N", "N", "N", "N", "N", "N", "N", "Ga", "Ga", "Ga", "N", "Ga", "Al", "Al", "N", "N", "Al", "N", "Al", "N", "N", "N", "N", "Ga", "Ga", "N", "Ga", "Ga", "Pd", "Pd", "Te", "Te", "Te", "Te", "Te", "Te", "Pd", "Pd", "Pd", "Te", "Te", "Te", "Te", "Te", "Te", "Pd", "Pd", "Pd", "Te", "Te", "Te", "Te", "Te", "Te", "Pd", "Pd", "Pd"], "cartesian_positions_angstrom": [[-7.674, 3.226, -15.89], [-11.956, 3.138, -15.871], [-3.569, 3.126, -15.857], [-1.549, 0.28, -14.586], [-5.472, 0.689, -13.812], [-10.28, 0.604, -13.78], [-6.649, 3.166, -13.494], [-9.012, 2.845, -13.165], [-3.014, 1.79, -13.151], [-0.12, 1.788, -13.113], [-3.15, 3.229, -11.442], [-12.562, 3.233, -11.418], [-9.42, 3.228, -11.322], [-6.302, 3.25, -11.326], [-3.145, 5.087, -11.307], [-0.003, 5.089, -11.293], [-6.255, 5.09, -11.262], [-9.477, 5.088, -11.206], [-1.576, 2.574, -10.538], [-4.698, 2.569, -10.527], [-11.047, 2.56, -10.478], [-7.866, 0.605, -10.457], [-1.574, 0.582, -10.42], [-4.701, 0.6, -10.401], [-7.823, 2.565, -10.429], [-11.027, 0.596, -10.372], [-1.572, 3.203, -8.659], [-4.715, 3.209, -8.654], [-11.008, 3.209, -8.635], [-1.576, 5.095, -8.608], [-4.706, 5.101, -8.601], [-7.858, 5.106, -8.602], [-7.865, 3.215, -8.614], [-11.022, 5.1, -8.573], [-6.29, 0.586, -7.716], [-9.432, 0.584, -7.71], [-3.141, 0.582, -7.705], [-3.141, 2.547, -7.74], [-0.009, 0.582, -7.698], [-0.012, 2.546, -7.732], [-6.272, 2.552, -7.725], [-9.443, 2.548, -7.717], [-6.29, 0.009, -5.897], [-6.29, 3.212, -5.906], [-3.144, 0.006, -5.896], [-3.145, 3.208, -5.911], [-12.586, 0.006, -5.891], [-12.581, 3.21, -5.908], [-9.435, 0.008, -5.892], [-9.437, 3.212, -5.902], [-7.864, 2.55, -4.994], [-7.864, 0.584, -4.994], [-4.718, 2.55, -4.994], [-4.718, 0.584, -4.994], [-1.573, 2.55, -4.994], [-1.573, 0.584, -4.994], [-11.009, 2.55, -4.994], [-11.009, 0.584, -4.994], [-4.718, 0.012, -3.178], [-4.718, 3.217, -3.178], [-1.573, 0.012, -3.178], [-1.573, 3.217, -3.178], [-11.009, 0.012, -3.178], [-11.009, 3.217, -3.178], [-7.864, 0.012, -3.178], [-7.864, 3.217, -3.178], [-6.291, 2.55, -2.27], [-6.291, 0.584, -2.27], [-3.145, 2.55, -2.27], [-3.145, 0.584, -2.27], [-12.582, 2.55, -2.27], [-12.582, 0.584, -2.27], [-9.436, 2.55, -2.27], [-9.436, 0.584, -2.27], [-3.145, 0.012, -0.454], [-3.145, 3.217, -0.454], [-12.582, 0.012, -0.454], [-12.582, 3.217, -0.454], [-9.436, 0.012, -0.454], [-9.436, 3.217, -0.454], [-6.291, 0.012, -0.454], [-6.291, 3.217, -0.454], [-4.718, 2.55, 0.454], [-4.718, 0.584, 0.454], [-1.573, 2.55, 0.454], [-1.573, 0.584, 0.454], [-11.009, 2.55, 0.454], [-11.009, 0.584, 0.454], [-7.864, 2.55, 0.454], [-7.864, 0.584, 0.454], [-1.573, 0.012, 2.27], [-1.573, 3.217, 2.27], [-11.009, 0.012, 2.27], [-11.009, 3.217, 2.27], [-7.864, 0.012, 2.27], [-7.864, 3.217, 2.27], [-4.718, 0.012, 2.27], [-4.718, 3.217, 2.27], [-3.145, 2.55, 3.178], [-3.145, 0.584, 3.178], [-12.582, 2.55, 3.178], [-12.582, 0.584, 3.178], [-9.436, 2.55, 3.178], [-9.436, 0.584, 3.178], [-6.291, 2.55, 3.178], [-6.291, 0.584, 3.178], [-12.582, 0.012, 4.994], [-12.582, 3.217, 4.994], [-9.436, 0.012, 4.994], [-9.436, 3.217, 4.994], [-6.291, 0.012, 4.994], [-6.291, 3.217, 4.994], [-3.145, 0.012, 4.994], [-3.145, 3.217, 4.994], [-1.572, 2.548, 5.891], [-1.574, 0.587, 5.896], [-11.008, 2.55, 5.898], [-11.012, 0.59, 5.888], [-7.861, 2.552, 5.908], [-7.855, 0.588, 5.9], [-4.722, 2.549, 5.902], [-4.721, 0.584, 5.909], [-11.014, 5.114, 7.696], [-7.844, 5.112, 7.712], [-1.567, 5.106, 7.707], [-4.724, 5.102, 7.725], [-1.573, 3.213, 7.706], [-11.003, 3.219, 7.718], [-4.73, 3.207, 7.728], [-7.849, 3.216, 7.738], [-9.43, 0.597, 8.55], [0.0, 0.589, 8.608], [-3.147, 0.577, 8.609], [-3.143, 2.534, 8.594], [0.001, 2.545, 8.607], [-9.433, 2.551, 8.628], [-6.279, 0.579, 8.669], [-6.29, 2.543, 8.662], [-9.43, 5.141, 10.347], [-3.099, 5.103, 10.416], [-3.144, 3.198, 10.409], [-0.014, 3.239, 10.42], [-12.571, 5.136, 10.456], [-9.435, 3.256, 10.459], [-6.33, 5.111, 10.514], [-6.281, 3.212, 10.514], [-10.972, 0.682, 11.19], [-7.921, 0.661, 11.258], [-1.566, 0.617, 11.291], [-11.026, 2.568, 11.319], [-1.569, 2.529, 11.328], [-4.68, 0.58, 11.368], [-4.687, 2.54, 11.376], [-7.89, 2.548, 11.4], [-9.613, 0.398, 12.975], [-1.646, 4.359, 13.093], [-4.303, 4.474, 13.223], [-11.63, 3.978, 13.641], [-7.676, 3.952, 13.784], [-1.676, 2.196, 14.726], [-5.738, 1.734, 15.277], [-9.879, 1.544, 15.37], [-7.846, 3.009, 16.324], [-12.018, 3.013, 16.166], [-3.701, 3.168, 16.148], [-5.714, 4.453, 17.326], [-9.956, 4.413, 17.34], [-1.569, 4.403, 17.239], [-7.861, 1.796, 18.741], [-12.064, 1.748, 18.67], [-3.661, 1.658, 18.762], [-9.972, 3.067, 19.816], [-1.569, 3.146, 19.712], [-5.741, 3.088, 19.784], [-7.846, 4.346, 20.896], [-12.038, 4.496, 20.794], [-3.664, 4.544, 20.767], [-10.015, 1.703, 22.342], [-1.586, 1.912, 22.157], [-5.688, 1.755, 22.331], [-12.074, 3.183, 23.264], [-3.649, 3.192, 23.326], [-7.872, 3.109, 23.327]]}}], "notes_on_the_results": {"notes": ["the search could add or remove atoms at the chemical potentials given, as if from a reservoir, and the interface energy includes what that gained; had the two crystals been their only source, with pure elements left over or the alloy's proportions shifted, the same cells would give 1.91 J/m², or less if those elements reacted in turn"]}, "run_times": ["structure search with the learned potential PET-MAD, 2 runs (182 to 183 atoms): 599 to 604 s each on 16 vCPUs (AMD EPYC).", "r²SCAN relaxation of a contact's cell in our DFT code, 2 runs (182 to 183 atoms): 288 to 289 s each on 16 vCPUs (AMD EPYC).", "r²SCAN single point of a contact's cell in our DFT code, 2 runs (182 to 183 atoms): 94 to 130 s each on 32 vCPUs (AMD EPYC).", "r²SCAN single point of the bulk semiconductor in our DFT code (4 atoms): 4 s on 16 vCPUs (AMD EPYC).", "r²SCAN single points of the bulk references in our DFT code, 3 runs (1 to 4 atoms): 3 to 13 s each on 8 vCPUs (AMD EPYC, Intel Xeon).", "r²SCAN single points of the bulk references in our DFT code, 4 runs (1 to 4 atoms): 4 to 7 s each on 16 vCPUs (AMD EPYC)."]}